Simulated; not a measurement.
{"formula": "TaFeNiAl", "space_group": "F-43m", "property": "orbital make-up of the electronic states", "method": {"name": "r²SCAN, with Löwdin's projections of the states", "program": "our DFT code", "known_error": "In our tests on 61 crystals, our DFT code and VASP agreed within 0.05 eV on a centre and 1 point on a share nine times in ten, but another choice of orbitals often changes a share by 10 to 60% of itself, and typically moves a centre by 0.1 eV, or by 0.3 for an early metal's d and 0.7 for a metal's p."}, "notes": ["Our DFT code projects the states on free atoms' orbitals, made orthogonal by Löwdin's method, and our own script averages over energy, so counts and shares are approximate.", "A shell's centre is the mean energy of the middle 80% of its filled states, over all its element's atoms, and its marks are the means around their 10% and 90% points. Its count includes its share of the bonds, so a formally empty shell has one too.", "Energies are from the Fermi level, and states are counted down to −12 eV, or −17 for Ta 5d and Al 3p. A shell may have gaps between its marks, so its centre is a mean and needn't be a level. Weight in a distant band can pull a mark far out, and the centre too.", "Densities of states are of both spins, and are converged to about 5%, except beside narrow peaks and in dips. Those at the Fermi level are averaged over about 0.1 eV, so beside a steep edge they take in its tail.", "The rest of the states lies in shells that aren't named, such as most elements' outer s, or in no orbital, as between the atoms. Most metals' empty p shells aren't projected on, so their neighbours' counts and shares take in part of that weight.", "These states are calculated without spin–orbit coupling, which would split Ta 5d.", "The remaining notes are on the crystal's structure and ground state.", "r²SCAN puts the magnetic metals Cr, Fe and Co too low in energy beside many of their compounds, so one that has been made can seem unstable, most of all where that element is among its competing phases.", "r²SCAN can give a metal moments that are too large, or that the real one lacks, and can choose the wrong order."], "structure": {"cell": {"a": 5.949}, "sites": [["Ta", "4a", 0, 0, 0], ["Fe", "4c", 0.25, 0.25, 0.25], ["Ni", "4d", 0.75, 0.75, 0.75], ["Al", "4b", 0.5, 0.5, 0.5]], "relaxed_in": "r²SCAN", "starting_structure": "a calculated one from the Open Quantum Materials Database"}, "values": {"filled_shells": {"Ta 5d": {"electrons_per_atom": 4.1, "centre_eV": -3.04, "lower_mark_eV": -5.6, "upper_mark_eV": -0.8}, "Fe 3d": {"electrons_per_atom": 7.0, "centre_eV": -1.85, "lower_mark_eV": -3.9, "upper_mark_eV": -0.8}, "Ni 3d": {"electrons_per_atom": 8.7, "centre_eV": -2.93, "lower_mark_eV": -4.3, "upper_mark_eV": -1.3}, "Al 3p": {"electrons_per_atom": 2.6, "centre_eV": -3.66, "lower_mark_eV": -6.5, "upper_mark_eV": -1.0}}, "states_at_the_fermi_level_per_eV_per_atom": 0.2, "mean_states_per_eV_per_atom_in_ranges_from_the_fermi_level": {"−1.5 to 0 eV": 0.85, "−0.3 to 0 eV": 0.32, "0 to 0.3 eV": 0.2, "0 to 1.5 eV": 0.51}, "shares_at_the_fermi_level_percent": {"Ta 5d": 39, "Fe 3d": 22, "Ni 3d": 20, "Al 3p": 12, "the rest": 7}, "states_at_the_fermi_level_per_eV_per_atom_of_its_element": {"Ta 5d": 0.31, "Fe 3d": 0.18, "Ni 3d": 0.16, "Al 3p": 0.093}}, "ground_state": {"method": "r²SCAN", "program": "our DFT code", "energy_above_hull_meV_per_atom": 28, "magnetic_order": "ferromagnetic"}, "notes_on_the_results": {"notes": ["Within 1.5 eV of the Fermi level the density of states, per eV and atom and averaged over about 0.1 eV, is highest (1.70) at −1.10 eV. It stays above half of that from −1.28 to −0.63 eV. Within 1.5 eV of the Fermi level it is lowest (0.18) at +0.05 eV."]}, "run_times": {"this_property": ["Our DFT code, r²SCAN single point with density of states (4 atoms, 10×10×10 k-mesh, 19×19×19 k-mesh for the density of states, spin-polarised): 68 s on 4 vCPUs (Intel Xeon)."]}}